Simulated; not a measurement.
{"formula": "CaH2", "space_group": "Pnma", "property": "the cohesive energy, and the share of it that comes from correlation", "method": {"name": "AFQMC on cohesion, starting from the crystal as relaxed in r²SCAN", "program": "Our DFT code; VASP 6.6.1", "as_run": ["Our DFT code calculated the energy by auxiliary-field quantum Monte Carlo (AFQMC) for the structure that r²SCAN relaxed, in a supercell of 24 atoms at one k-point, with a basis made from PBEsol's orbitals. VASP carried it to the infinite crystal by the random-phase approximation (RPA) on Hartree–Fock orbitals."], "by_quantity": ["cohesive energy: AFQMC"], "in_general": "Auxiliary-field quantum Monte Carlo (AFQMC), without a constraint, in a supercell of up to 168 electrons, carried to the infinite crystal by Hartree–Fock and the random-phase approximation (RPA). It leaves out vibrations and spin–orbit coupling. Our DFT code does the random walk, with harder atomic datasets than a ground state's, at their own cutoff. VASP gives Hartree–Fock and the RPA. Our own scripts choose the supercells, extrapolate in the basis and the k-mesh, and add the parts.", "caveats": ["The error is judged from tests against measurements, the walk's noise and the supercell's shape."]}, "notes": ["Our DFT code calculated the energy by auxiliary-field quantum Monte Carlo (AFQMC) for the structure that r²SCAN relaxed, in a supercell of 24 atoms at one k-point, with a basis made from PBEsol's orbitals. VASP carried it to the infinite crystal by the random-phase approximation (RPA) on Hartree–Fock orbitals."], "caution": "Some of these results are doubtful; see the notes after them.", "structure": {"cell": {"a": 5.888, "b": 3.555, "c": 6.759}, "sites": [["Ca", "4c", 0.2392, 0.25, 0.1111], ["H", "4c", 0.3557, 0.25, 0.4278], ["H", "4c", 0.4737, 0.25, 0.8238]], "relaxed_in": "r²SCAN", "starting_structure": "a measured one from the Crystallography Open Database"}, "values": {"cohesive_energy_by_AFQMC_in_eV_per_atom": 2.81, "correction_by_AFQMC_to_the_cohesive_energy_in_eV_per_atom": -0.11, "share_of_the_cohesive_energy_that_comes_from_correlation_in_%": 24}, "notes_on_the_results": {"notes": ["Cohesive energy by AFQMC: 2.81 ± 0.07 eV per atom, from free atoms that are calculated in the same way, without zero-point motion.", "r²SCAN itself gives 2.92 eV per atom, so the correction by AFQMC is −0.11 ± 0.07.", "That correction is under twice its error, so it doesn't quite settle whether the two methods disagree.", "On the same structure, Hartree–Fock gives 2.12 eV per atom, and with the RPA's correlation on its orbitals it gives 2.69. The walk adds 0.12 to that, since at a complete basis the RPA overstates the free atoms' correlation more than the crystal's. So correlation gives 24 ± 2% of the cohesive energy.", "The error is judged from tests against measurements, the walk's noise and the supercell's shape. Much of it cancels between two forms of one formula, whose corrections have differed by about 0.02 eV per atom in our runs. The walk had 260 orbitals, and was carried to a complete basis by walking with more for each electron in a cell of 12 atoms. The last part of that way is by a rule that we fitted on smaller crystals and free atoms. It adds 0.25 eV per atom to the walk's correction of the crystal's energy by the RPA, which the free atoms' calculated part largely cancels."], "on_the_method": {"uncertainty_of_the_calculation": {"cohesive energy": "0.07 eV per atom"}}}, "run_times": {"this_calculation": ["Our DFT code, PBEsol ground state (12 atoms, 24 k-points): 2 s on 4 vCPUs (Intel Xeon).", "Our DFT code, free-projection AFQMC energy with its PBEsol orbitals, 2 runs (1 k-point): 8.8 min (12 atoms, 40 correlated electrons, 240 orbitals, statistical error of 0.4 meV per atom) and 23 min (24 atoms, 80 correlated electrons, 260 orbitals, statistical error of 0.3 meV per atom) on 32 vCPUs.", "Our DFT code, free-projection AFQMC energy with its PBEsol orbitals (12 atoms, 1 k-point, 40 correlated electrons, 130 orbitals, statistical error of 0.4 meV per atom): 4.1 min on 16 vCPUs (Intel Xeon)."]}}